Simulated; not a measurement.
{"formula": "Sr4BiPI2", "space_group": "P2/m", "property": "electric field gradients and quadrupole couplings", "method": {"name": "r²SCAN+rVV10", "program": "dft", "known_error": "In our tests on 74 crystals, 83 quadrupole couplings of various elements lay typically 10% from the measured ones, and within 25% four times in five, though small ones can be far off."}, "notes": ["The gradients are for atoms at rest. Vzz is the tensor's principal value of largest size. A coupling is the size of eQVzz/h, for the isotope's tabulated quadrupole moment Q (Stone, IAEA, INDC(NDS)-0833, 2021, and for Bi arXiv:2503.19488). A site's number counts its element's sites in the structure's order. The gradients are calculated with harder PAW data than usual, which can change the gradients at elements other than Bi by about a tenth.", "Spin–orbit coupling is left out, which can move the gradients at and beside Bi and I. In our tests it moved some heavy elements' by next to nothing, and Bi's in Bi₂Se₃ by over half.", "The remaining notes are on the crystal's structure and ground state.", "The ground state's two gaps alone don't show whether spin–orbit coupling has inverted the bands.", "Without spin–orbit coupling, the gap in r²SCAN+rVV10 of a compound of Pb, Bi or Po can be far wider than the real one, as it is in PbTe and Bi₂Te₃.", "With spin–orbit coupling a gap in r²SCAN+rVV10 is usually too narrow, unless the bands are inverted, so it needn't be nearer the real one than the gap without."], "caution": "Some of these results are doubtful; see the notes after them.", "structure": {"cell": {"a": 8.156, "b": 4.685, "c": 8.256, "beta": 109.25}, "sites": [["Sr", "2m", 0.2799, 0, 0.7981], ["Sr", "2n", 0.2535, 0.5, 0.2077], ["Bi", "1a", 0, 0, 0], ["P", "1e", 0.5, 0.5, 0], ["I", "1f", 0, 0.5, 0.5], ["I", "1g", 0.5, 0, 0.5]], "relaxed_in": "r²SCAN+rVV10", "starting_structure": "a calculated one from the Alexandria database"}, "values": {"sites": {"Sr1": {"Vzz_1e21_V_per_m2": 3.26, "asymmetry": 0.37, "isotope": "87Sr", "quadrupole_coupling_size_MHz": 24.0, "highest_NQR_line_MHz": 3.96}, "Sr2": {"Vzz_1e21_V_per_m2": 3.17, "asymmetry": 0.35, "isotope": "87Sr", "quadrupole_coupling_size_MHz": 23.4, "highest_NQR_line_MHz": 3.85}, "Bi": {"Vzz_1e21_V_per_m2": 12.6, "asymmetry": 0.82, "Vzz_axis": "at 54° to its shortest bond (to Sr)", "isotope": "209Bi", "quadrupole_coupling_size_MHz": 129, "highest_NQR_line_MHz": 20.2}, "P": {"Vzz_1e21_V_per_m2": 1.57, "asymmetry": 0.86}, "I1": {"Vzz_1e21_V_per_m2": 5.48, "asymmetry": 0.73, "isotope": "127I", "quadrupole_coupling_size_MHz": 91.2, "highest_NQR_line_MHz": 25.2}, "I2": {"Vzz_1e21_V_per_m2": -3.87, "asymmetry": 0.36, "isotope": "127I", "quadrupole_coupling_size_MHz": 64.4, "highest_NQR_line_MHz": 18.8}}}, "ground_state": {"method": "r²SCAN+rVV10", "program": "dft", "energy_above_hull_meV_per_atom": 29, "magnetic_order": "none"}, "notes_on_the_results": {"notes": ["By Löwdin's projections, Bi's p orbital along the axis of Vzz holds 1.37 electrons, and the two across it 1.35 each on average. These counts move charge from anions to cations, so they compare only between sites with like neighbours, and to about 0.03 electron. In our tests an imbalance of under 0.2 electron followed the gradient poorly.", "Where the asymmetry is near 1, Vzz's sign and axis say little."]}, "run_times": {"this_property": ["r²SCAN+rVV10 single point with electric field gradients (8 atoms, 120 k-points, 800 eV cutoff): 1.8 min on 4 vCPUs (Intel Xeon).", "r²SCAN+rVV10 single point (8 atoms, 120 k-points): 34 s on 4 vCPUs (Intel Xeon).", "Together these used 9.3 vCPU-minutes."]}}